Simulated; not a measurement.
{"series": "X• + H₂ → X–H + H (X is the site's own atom), at the dangling bond that H178 leaves in a stack of Si₃N₄ on the polar faces of Al₀.₂₅Ga₀.₇₅N, and in stacks of the same bonding, by the channel's share of Al", "what_changes": "the channel's share of Al", "about": "These values are gathered from the members' own records, and the series may have further members that aren't given here. A pair of members is compared in the methods that have both. The methods disagree on it if two put it in opposite orders, each by more than any stated margin, and it's otherwise too close to tell if one is within that margin. Signs are counted likewise. A percentage is null where the mean size is within the margin. Agreement between methods doesn't show that they're right.", "quantities": [{"quantity": "the barrier from the start, in eV", "methods_and_checks": ["Plane-wave PAW DFT, with waves that fade out about a cutoff of 510 eV and end at 561, the one k-point (¼, ¼, ¼) and 0.01 eV of Gaussian smearing. A learned potential proposed each route, and r²SCAN and HSE06 each relaxed its ends and its elastic band, unless a member's note says otherwise. The other hybrids are single points on HSE06's path, and the other functionals on r²SCAN's. Each member has its own lowest route, so the partner atoms can differ, as well as what the series changes. A route has a start and an end. Each is this route's own local minimum, with the reactants or the products side by side, and their lowest form can lie well under it. A site alone was relaxed once from the clean stack's structure, with no search for lower forms. Against 10 measured activation energies of H₂'s reaction with dangling bonds and of the H's loss, with zero-point terms, HSE06 was 0.35 eV off on average (16% of their size). That missed our marks, but beat predicting no change between like cases. The others' mean misses were: HISS 0.36 eV (17%), r²SCAN 0.39 eV (18%). At the Si and Ge of a channel, its barriers counted from H₂ in the gas were on average 0.33 eV too low (21%), and its energies to free an H atom 0.48 eV too high (18%). Some of the measured barriers count from H₂ dissolved in the oxide, which could move that first error by 0.1 eV (6%) either way. Those are all in Si, SiGe, SiC or SiO₂, and no other material's, passivant's or step's energy was checked."], "members": [{"member": "0%: a dangling bond on N, backed by two Si, with GaN", "HSE06": 0.63, "HISS": 0.75, "LC-ωPBE": 0.69, "r²SCAN": 0.61, "r²SCAN+rVV10": 0.6, "RPBE": 0.5}, {"member": "25%: a dangling bond on N, backed by two Si, with Al₀.₂₅Ga₀.₇₅N", "HSE06": 0.67, "HISS": 0.79, "LC-ωPBE": 0.72, "r²SCAN": 0.64, "r²SCAN+rVV10": 0.63, "RPBE": 0.55}], "agreement": {"margin": 0.05, "all methods": {"on_each_member's_sign": {"agree": 2, "disagree": 0}, "on_each_pair's_order": {"agree": 0, "disagree": 0, "too_close_to_tell": 1}}, "HISS against HSE06": {"on_each_member's_sign": {"agree": 2, "disagree": 0}, "on_each_pair's_order": {"agree": 0, "disagree": 0, "too_close_to_tell": 1}, "mean_difference": 0.12, "mean_absolute_difference_as_percent_of_the_mean_size": 18.5, "mean_absolute_difference_in_changes_between_members_as_percent_of_their_mean_size": null}, "LC-ωPBE against HSE06": {"on_each_member's_sign": {"agree": 2, "disagree": 0}, "on_each_pair's_order": {"agree": 0, "disagree": 0, "too_close_to_tell": 1}, "mean_difference": 0.055, "mean_absolute_difference_as_percent_of_the_mean_size": 8.5, "mean_absolute_difference_in_changes_between_members_as_percent_of_their_mean_size": null}, "r²SCAN against HSE06": {"on_each_member's_sign": {"agree": 2, "disagree": 0}, "on_each_pair's_order": {"agree": 0, "disagree": 0, "too_close_to_tell": 1}, "mean_difference": -0.025, "mean_absolute_difference_as_percent_of_the_mean_size": 3.8, "mean_absolute_difference_in_changes_between_members_as_percent_of_their_mean_size": null}, "r²SCAN+rVV10 against HSE06": {"on_each_member's_sign": {"agree": 2, "disagree": 0}, "on_each_pair's_order": {"agree": 0, "disagree": 0, "too_close_to_tell": 1}, "mean_difference": -0.035, "mean_absolute_difference_as_percent_of_the_mean_size": 5.4, "mean_absolute_difference_in_changes_between_members_as_percent_of_their_mean_size": null}, "RPBE against HSE06": {"on_each_member's_sign": {"agree": 2, "disagree": 0}, "on_each_pair's_order": {"agree": 0, "disagree": 0, "too_close_to_tell": 1}, "mean_difference": -0.125, "mean_absolute_difference_as_percent_of_the_mean_size": 19.2, "mean_absolute_difference_in_changes_between_members_as_percent_of_their_mean_size": null}}}, {"quantity": "the reverse barrier, in eV", "methods_and_checks": ["Plane-wave PAW DFT, with waves that fade out about a cutoff of 510 eV and end at 561, the one k-point (¼, ¼, ¼) and 0.01 eV of Gaussian smearing. A learned potential proposed each route, and r²SCAN and HSE06 each relaxed its ends and its elastic band, unless a member's note says otherwise. The other hybrids are single points on HSE06's path, and the other functionals on r²SCAN's. Each member has its own lowest route, so the partner atoms can differ, as well as what the series changes. A route has a start and an end. Each is this route's own local minimum, with the reactants or the products side by side, and their lowest form can lie well under it. A site alone was relaxed once from the clean stack's structure, with no search for lower forms. Against 10 measured activation energies of H₂'s reaction with dangling bonds and of the H's loss, with zero-point terms, HSE06 was 0.35 eV off on average (16% of their size). That missed our marks, but beat predicting no change between like cases. The others' mean misses were: HISS 0.36 eV (17%), r²SCAN 0.39 eV (18%). At the Si and Ge of a channel, its barriers counted from H₂ in the gas were on average 0.33 eV too low (21%), and its energies to free an H atom 0.48 eV too high (18%). Some of the measured barriers count from H₂ dissolved in the oxide, which could move that first error by 0.1 eV (6%) either way. Those are all in Si, SiGe, SiC or SiO₂, and no other material's, passivant's or step's energy was checked."], "members": [{"member": "0%: a dangling bond on N, backed by two Si, with GaN", "HSE06": 0.84, "HISS": 0.96, "LC-ωPBE": 1.02, "r²SCAN": 0.71, "r²SCAN+rVV10": 0.73, "RPBE": 0.56}, {"member": "25%: a dangling bond on N, backed by two Si, with Al₀.₂₅Ga₀.₇₅N", "HSE06": 0.84, "HISS": 0.96, "LC-ωPBE": 1.02, "r²SCAN": 0.71, "r²SCAN+rVV10": 0.73, "RPBE": 0.55}], "agreement": {"margin": 0.05, "all methods": {"on_each_member's_sign": {"agree": 2, "disagree": 0}, "on_each_pair's_order": {"agree": 0, "disagree": 0, "too_close_to_tell": 1}}, "HISS against HSE06": {"on_each_member's_sign": {"agree": 2, "disagree": 0}, "on_each_pair's_order": {"agree": 0, "disagree": 0, "too_close_to_tell": 1}, "mean_difference": 0.12, "mean_absolute_difference_as_percent_of_the_mean_size": 14.3, "mean_absolute_difference_in_changes_between_members_as_percent_of_their_mean_size": null}, "LC-ωPBE against HSE06": {"on_each_member's_sign": {"agree": 2, "disagree": 0}, "on_each_pair's_order": {"agree": 0, "disagree": 0, "too_close_to_tell": 1}, "mean_difference": 0.18, "mean_absolute_difference_as_percent_of_the_mean_size": 21.4, "mean_absolute_difference_in_changes_between_members_as_percent_of_their_mean_size": null}, "r²SCAN against HSE06": {"on_each_member's_sign": {"agree": 2, "disagree": 0}, "on_each_pair's_order": {"agree": 0, "disagree": 0, "too_close_to_tell": 1}, "mean_difference": -0.13, "mean_absolute_difference_as_percent_of_the_mean_size": 15.5, "mean_absolute_difference_in_changes_between_members_as_percent_of_their_mean_size": null}, "r²SCAN+rVV10 against HSE06": {"on_each_member's_sign": {"agree": 2, "disagree": 0}, "on_each_pair's_order": {"agree": 0, "disagree": 0, "too_close_to_tell": 1}, "mean_difference": -0.11, "mean_absolute_difference_as_percent_of_the_mean_size": 13.1, "mean_absolute_difference_in_changes_between_members_as_percent_of_their_mean_size": null}, "RPBE against HSE06": {"on_each_member's_sign": {"agree": 2, "disagree": 0}, "on_each_pair's_order": {"agree": 0, "disagree": 0, "too_close_to_tell": 1}, "mean_difference": -0.285, "mean_absolute_difference_as_percent_of_the_mean_size": 33.9, "mean_absolute_difference_in_changes_between_members_as_percent_of_their_mean_size": null}}}, {"quantity": "the reaction energy, in eV", "methods_and_checks": ["Plane-wave PAW DFT, with waves that fade out about a cutoff of 510 eV and end at 561, the one k-point (¼, ¼, ¼) and 0.01 eV of Gaussian smearing. A learned potential proposed each route, and r²SCAN and HSE06 each relaxed its ends and its elastic band, unless a member's note says otherwise. The other hybrids are single points on HSE06's path, and the other functionals on r²SCAN's. Each member has its own lowest route, so the partner atoms can differ, as well as what the series changes. A route has a start and an end. Each is this route's own local minimum, with the reactants or the products side by side, and their lowest form can lie well under it. A site alone was relaxed once from the clean stack's structure, with no search for lower forms. Against 10 measured activation energies of H₂'s reaction with dangling bonds and of the H's loss, with zero-point terms, HSE06 was 0.35 eV off on average (16% of their size). That missed our marks, but beat predicting no change between like cases. The others' mean misses were: HISS 0.36 eV (17%), r²SCAN 0.39 eV (18%). At the Si and Ge of a channel, its barriers counted from H₂ in the gas were on average 0.33 eV too low (21%), and its energies to free an H atom 0.48 eV too high (18%). Some of the measured barriers count from H₂ dissolved in the oxide, which could move that first error by 0.1 eV (6%) either way. Those are all in Si, SiGe, SiC or SiO₂, and no other material's, passivant's or step's energy was checked."], "members": [{"member": "0%: a dangling bond on N, backed by two Si, with GaN", "HSE06": -0.21, "HISS": -0.21, "LC-ωPBE": -0.33, "r²SCAN": -0.1, "r²SCAN+rVV10": -0.13, "RPBE": -0.06}, {"member": "25%: a dangling bond on N, backed by two Si, with Al₀.₂₅Ga₀.₇₅N", "HSE06": -0.17, "HISS": -0.18, "LC-ωPBE": -0.3, "r²SCAN": -0.07, "r²SCAN+rVV10": -0.1, "RPBE": 0.0}], "agreement": {"margin": 0.05, "all methods": {"on_each_member's_sign": {"agree": 1, "disagree": 0, "too_close_to_tell": 1}, "on_each_pair's_order": {"agree": 0, "disagree": 0, "too_close_to_tell": 1}}, "HISS against HSE06": {"on_each_member's_sign": {"agree": 2, "disagree": 0}, "on_each_pair's_order": {"agree": 0, "disagree": 0, "too_close_to_tell": 1}, "mean_difference": -0.005, "mean_absolute_difference_as_percent_of_the_mean_size": 2.6, "mean_absolute_difference_in_changes_between_members_as_percent_of_their_mean_size": null}, "LC-ωPBE against HSE06": {"on_each_member's_sign": {"agree": 2, "disagree": 0}, "on_each_pair's_order": {"agree": 0, "disagree": 0, "too_close_to_tell": 1}, "mean_difference": -0.125, "mean_absolute_difference_as_percent_of_the_mean_size": 65.8, "mean_absolute_difference_in_changes_between_members_as_percent_of_their_mean_size": null}, "r²SCAN against HSE06": {"on_each_member's_sign": {"agree": 2, "disagree": 0}, "on_each_pair's_order": {"agree": 0, "disagree": 0, "too_close_to_tell": 1}, "mean_difference": 0.105, "mean_absolute_difference_as_percent_of_the_mean_size": 55.3, "mean_absolute_difference_in_changes_between_members_as_percent_of_their_mean_size": null}, "r²SCAN+rVV10 against HSE06": {"on_each_member's_sign": {"agree": 2, "disagree": 0}, "on_each_pair's_order": {"agree": 0, "disagree": 0, "too_close_to_tell": 1}, "mean_difference": 0.075, "mean_absolute_difference_as_percent_of_the_mean_size": 39.5, "mean_absolute_difference_in_changes_between_members_as_percent_of_their_mean_size": null}, "RPBE against HSE06": {"on_each_member's_sign": {"agree": 1, "disagree": 0, "too_close_to_tell": 1}, "on_each_pair's_order": {"agree": 0, "disagree": 0, "too_close_to_tell": 1}, "mean_difference": 0.16, "mean_absolute_difference_as_percent_of_the_mean_size": 84.2, "mean_absolute_difference_in_changes_between_members_as_percent_of_their_mean_size": null}}}, {"quantity": "the top's height over the separated reactants, with the site neutral, any molecule in the gas and any carrier at the band edge of the material that each member names, in eV", "methods_and_checks": ["Plane-wave PAW DFT, with waves that fade out about a cutoff of 510 eV and end at 561, the one k-point (¼, ¼, ¼) and 0.01 eV of Gaussian smearing. A learned potential proposed each route, and r²SCAN and HSE06 each relaxed its ends and its elastic band, unless a member's note says otherwise. The other hybrids are single points on HSE06's path, and the other functionals on r²SCAN's. Each member has its own lowest route, so the partner atoms can differ, as well as what the series changes. A route has a start and an end. Each is this route's own local minimum, with the reactants or the products side by side, and their lowest form can lie well under it. A site alone was relaxed once from the clean stack's structure, with no search for lower forms. Against 10 measured activation energies of H₂'s reaction with dangling bonds and of the H's loss, with zero-point terms, HSE06 was 0.35 eV off on average (16% of their size). That missed our marks, but beat predicting no change between like cases. The others' mean misses were: HISS 0.36 eV (17%), r²SCAN 0.39 eV (18%). At the Si and Ge of a channel, its barriers counted from H₂ in the gas were on average 0.33 eV too low (21%), and its energies to free an H atom 0.48 eV too high (18%). Some of the measured barriers count from H₂ dissolved in the oxide, which could move that first error by 0.1 eV (6%) either way. Those are all in Si, SiGe, SiC or SiO₂, and no other material's, passivant's or step's energy was checked."], "members": [{"member": "0%: a dangling bond on N, backed by two Si, with GaN", "HSE06": 1.1, "HISS": 1.16, "LC-ωPBE": 1.14, "r²SCAN": 1.03, "r²SCAN+rVV10": 0.89, "RPBE": 1.29}, {"member": "25%: a dangling bond on N, backed by two Si, with Al₀.₂₅Ga₀.₇₅N", "HSE06": 1.11, "HISS": 1.16, "LC-ωPBE": 1.15, "r²SCAN": 1.03, "r²SCAN+rVV10": 0.9, "RPBE": 1.29}], "agreement": {"margin": 0.05, "all methods": {"on_each_member's_sign": {"agree": 2, "disagree": 0}, "on_each_pair's_order": {"agree": 0, "disagree": 0, "too_close_to_tell": 1}}, "HISS against HSE06": {"on_each_member's_sign": {"agree": 2, "disagree": 0}, "on_each_pair's_order": {"agree": 0, "disagree": 0, "too_close_to_tell": 1}, "mean_difference": 0.055, "mean_absolute_difference_as_percent_of_the_mean_size": 5.0, "mean_absolute_difference_in_changes_between_members_as_percent_of_their_mean_size": null}, "LC-ωPBE against HSE06": {"on_each_member's_sign": {"agree": 2, "disagree": 0}, "on_each_pair's_order": {"agree": 0, "disagree": 0, "too_close_to_tell": 1}, "mean_difference": 0.04, "mean_absolute_difference_as_percent_of_the_mean_size": 3.6, "mean_absolute_difference_in_changes_between_members_as_percent_of_their_mean_size": null}, "r²SCAN against HSE06": {"on_each_member's_sign": {"agree": 2, "disagree": 0}, "on_each_pair's_order": {"agree": 0, "disagree": 0, "too_close_to_tell": 1}, "mean_difference": -0.075, "mean_absolute_difference_as_percent_of_the_mean_size": 6.8, "mean_absolute_difference_in_changes_between_members_as_percent_of_their_mean_size": null}, "r²SCAN+rVV10 against HSE06": {"on_each_member's_sign": {"agree": 2, "disagree": 0}, "on_each_pair's_order": {"agree": 0, "disagree": 0, "too_close_to_tell": 1}, "mean_difference": -0.21, "mean_absolute_difference_as_percent_of_the_mean_size": 19.0, "mean_absolute_difference_in_changes_between_members_as_percent_of_their_mean_size": null}, "RPBE against HSE06": {"on_each_member's_sign": {"agree": 2, "disagree": 0}, "on_each_pair's_order": {"agree": 0, "disagree": 0, "too_close_to_tell": 1}, "mean_difference": 0.185, "mean_absolute_difference_as_percent_of_the_mean_size": 16.7, "mean_absolute_difference_in_changes_between_members_as_percent_of_their_mean_size": null}}}, {"quantity": "the reaction energy between the separated reactants and products, in eV", "methods_and_checks": ["Plane-wave PAW DFT, with waves that fade out about a cutoff of 510 eV and end at 561, the one k-point (¼, ¼, ¼) and 0.01 eV of Gaussian smearing. A learned potential proposed each route, and r²SCAN and HSE06 each relaxed its ends and its elastic band, unless a member's note says otherwise. The other hybrids are single points on HSE06's path, and the other functionals on r²SCAN's. Each member has its own lowest route, so the partner atoms can differ, as well as what the series changes. A route has a start and an end. Each is this route's own local minimum, with the reactants or the products side by side, and their lowest form can lie well under it. A site alone was relaxed once from the clean stack's structure, with no search for lower forms. Against 10 measured activation energies of H₂'s reaction with dangling bonds and of the H's loss, with zero-point terms, HSE06 was 0.35 eV off on average (16% of their size). That missed our marks, but beat predicting no change between like cases. The others' mean misses were: HISS 0.36 eV (17%), r²SCAN 0.39 eV (18%). At the Si and Ge of a channel, its barriers counted from H₂ in the gas were on average 0.33 eV too low (21%), and its energies to free an H atom 0.48 eV too high (18%). Some of the measured barriers count from H₂ dissolved in the oxide, which could move that first error by 0.1 eV (6%) either way. Those are all in Si, SiGe, SiC or SiO₂, and no other material's, passivant's or step's energy was checked."], "members": [{"member": "0%: a dangling bond on N, backed by two Si, with GaN", "HSE06": 0.07, "HISS": 0.03, "LC-ωPBE": -0.06, "r²SCAN": 0.31, "r²SCAN+rVV10": 0.26, "RPBE": 0.39}, {"member": "25%: a dangling bond on N, backed by two Si, with Al₀.₂₅Ga₀.₇₅N", "HSE06": 0.08, "HISS": 0.03, "LC-ωPBE": -0.06, "r²SCAN": 0.32, "r²SCAN+rVV10": 0.27, "RPBE": 0.39}], "agreement": {"margin": 0.05, "all methods": {"on_each_member's_sign": {"agree": 0, "disagree": 2}, "on_each_pair's_order": {"agree": 0, "disagree": 0, "too_close_to_tell": 1}}, "HISS against HSE06": {"on_each_member's_sign": {"agree": 0, "disagree": 0, "too_close_to_tell": 2}, "on_each_pair's_order": {"agree": 0, "disagree": 0, "too_close_to_tell": 1}, "mean_difference": -0.045, "mean_absolute_difference_as_percent_of_the_mean_size": 60.0, "mean_absolute_difference_in_changes_between_members_as_percent_of_their_mean_size": null}, "LC-ωPBE against HSE06": {"on_each_member's_sign": {"agree": 0, "disagree": 2}, "on_each_pair's_order": {"agree": 0, "disagree": 0, "too_close_to_tell": 1}, "mean_difference": -0.135, "mean_absolute_difference_as_percent_of_the_mean_size": 180.0, "mean_absolute_difference_in_changes_between_members_as_percent_of_their_mean_size": null}, "r²SCAN against HSE06": {"on_each_member's_sign": {"agree": 2, "disagree": 0}, "on_each_pair's_order": {"agree": 0, "disagree": 0, "too_close_to_tell": 1}, "mean_difference": 0.24, "mean_absolute_difference_as_percent_of_the_mean_size": 320.0, "mean_absolute_difference_in_changes_between_members_as_percent_of_their_mean_size": null}, "r²SCAN+rVV10 against HSE06": {"on_each_member's_sign": {"agree": 2, "disagree": 0}, "on_each_pair's_order": {"agree": 0, "disagree": 0, "too_close_to_tell": 1}, "mean_difference": 0.19, "mean_absolute_difference_as_percent_of_the_mean_size": 253.3, "mean_absolute_difference_in_changes_between_members_as_percent_of_their_mean_size": null}, "RPBE against HSE06": {"on_each_member's_sign": {"agree": 2, "disagree": 0}, "on_each_pair's_order": {"agree": 0, "disagree": 0, "too_close_to_tell": 1}, "mean_difference": 0.315, "mean_absolute_difference_as_percent_of_the_mean_size": 420.0, "mean_absolute_difference_in_changes_between_members_as_percent_of_their_mean_size": null}}}]}